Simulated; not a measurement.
{"formula": "BaGa2O4", "space_group": "Ama2", "property": "quasiparticle band gap", "method": {"name": "G₀W₀ from r²SCAN, without phonons or spin–orbit coupling, but for the values that name the coupling", "program": "dft", "known_error": "In our tests on 25 oxides such as SnO₂, CaO and LaAlO₃, G₀W₀ from r²SCAN missed 12 measured band gaps by 0.4 eV on average, either way, and lay 0.3 above 13 edges of absorption."}, "notes": ["For the gap with spin–orbit coupling, each band edge is moved as the coupling moves it in r²SCAN.", "Excitons absorb light below this gap: by some tens of meV in a covalent semiconductor, by up to several tenths of an eV in an oxide, and by 1 to 4 eV where molecular ions or separate groups, such as NO₂⁻ or VO₄³⁻, hold them.", "The DFT code gives the quasiparticle levels, and our own scripts extrapolate them in plane waves and k-points and interpolate them onto a denser mesh of k-points.", "Coordinates of k are in the reciprocal axes of the conventional cell."], "caution": "Some of these results are doubtful; see the notes after them.", "values": {"band_gap_eV": 5.67, "gap_type": "direct, or nearly so", "valence_top_at": "Γ", "conduction_bottom_at": "Γ", "least_direct_gap_eV": 5.67, "numerical_error_eV": 0.09, "quasiparticle_weight_at_valence_top": 0.77, "quasiparticle_weight_at_conduction_bottom": 0.85, "gap_between_the_same_states_in_r²SCAN_eV": 3.72, "gap_between_the_same_states_with_bare_exchange_eV": 12.9, "band_gap_with_spin_orbit_eV": 5.66, "least_direct_gap_with_spin_orbit_eV": 5.66}, "structure": {"cell": {"a": 8.887, "b": 9.323, "c": 5.334}, "sites": [["Ba", "4b", 0.25, 0.0035, 0], ["Ga", "8c", 0.053, 0.3276, 0.0229], ["O", "4a", 0, 0, 0.6642], ["O", "4b", 0.25, 0.3007, 0.1188], ["O", "8c", 0.0398, 0.3248, 0.6795]], "relaxed_in": "r²SCAN", "starting_structure": "a calculated one from the Open Quantum Materials Database"}, "ground_state": {"method": "r²SCAN", "program": "dft", "energy_above_hull_meV_per_atom": 11, "band_gap_eV": 3.72, "magnetic_order": "none"}, "notes_on_the_results": {"notes": ["Other k-points, in another valley or along a flat band, lie so near an edge in energy that whether the gap is direct is too close to tell. Taken at face value, the valence band is 0.03 eV lower at a point near k = (0, 0, 0.25) than at Γ.", "On 32 k-points, with the screening and the empty bands cut off at 100 eV, G₀W₀'s gap is an unconverged 5.18 eV. Extrapolating the mesh, from 16 and 32 points, changes that by 0.00 eV. Extrapolating the basis, by runs with harder PAW files and cutoffs of up to 260 eV on a coarser mesh, and by a remainder that is fitted to higher cutoffs in small cells, changes it by +0.50 eV. The numerical error is about ±0.09 eV, mostly from the basis.", "Spin–orbit coupling changes r²SCAN's gap by under 0.02 eV.", "The remaining notes are on the crystal's structure and ground state.", "The crystal lies 11 meV per atom above another structure of this formula, one built by analogy with a form of BaFe₂O₄, in space group Cmc2_1."]}, "run_times": {"this_property": ["G₀W₀@r²SCAN quasiparticle energies with their ground state, 4 runs (14 atoms): from 12 s (4 k-points, 562 bands, 100 eV screening cutoff) to 58 s (4 k-points, 1,140 bands, 165 eV screening cutoff) on 4 vCPUs (AMD EPYC), summing to 2.5 min.", "G₀W₀@r²SCAN quasiparticle energies with their ground state, 2 runs (14 atoms): 2.4 min (32 k-points, 562 bands, 100 eV screening cutoff) and 3.9 min (4 k-points, 2,180 bands, 260 eV screening cutoff) on 16 vCPUs (Intel Xeon).", "r²SCAN+SOC single point with band energies (14 atoms, 48 k-points, with a search for the band edges over many further k-points): 12 s on 16 vCPUs (AMD EPYC).", "Together these used 1.9 vCPU-hours."]}}